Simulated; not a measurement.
{"formula": "Au3InBiSb", "space_group": "P2_1/m", "property": "band gap", "method": {"name": "HSE06, without phonons or spin–orbit coupling, but for the values that name the coupling", "program": "dft", "known_error": "In our tests HSE06 closed several narrow gaps, of up to 0.3 eV, and an optical one of 0.75 eV. A zero can also be false where the real crystal has a lower symmetry."}, "caution": "The crystal's structure or ground state is in some doubt; see the notes after the results.", "values": {"band_gap_eV": 0.0, "band_gap_with_spin_orbit_eV": 0.0}, "structure": {"cell": {"a": 7.672, "b": 4.306, "c": 8.815, "beta": 89.14}, "sites": [["Au", "2e", 0.1208, 0.25, 0.331], ["Au", "2e", 0.11, 0.25, 1], ["Au", "2e", 0.6487, 0.25, 0.3277], ["In", "2e", 0.1134, 0.25, 0.6602], ["Bi", "2e", 0.6197, 0.25, 0.654], ["Sb", "2e", 0.6798, 0.25, 0.019]], "relaxed_in": "r²SCAN", "starting_structure": "a calculated one from the Alexandria database"}, "ground_state": {"method": "r²SCAN", "program": "dft", "energy_above_hull_meV_per_atom": 43, "band_gap_eV": 0.0, "band_gap_with_spin_orbit_eV": 0.0, "magnetic_order": "none"}, "notes_on_the_results": {"notes": ["When HSE06 is made self-consistent with spin–orbit coupling, there is still no gap.", "The remaining notes are on the crystal's structure and ground state.", "The crystal's relaxation moved far from the starting structure."]}, "run_times": {"this_property": ["HSE06 single point with band energies (12 atoms, 72 k-points, bands at 10 k-points): 40 s on 16 vCPUs (AMD EPYC).", "r²SCAN+SOC single point with band energies (12 atoms, 96 k-points, with a search for the band edges over many further k-points): 2.0 min on 16 vCPUs (Intel Xeon).", "HSE06+SOC single point with band energies (12 atoms, 72 k-points, bands at 3 k-points): 8.4 min on 16 vCPUs (Intel Xeon).", "Together these used 3.0 vCPU-hours."]}}